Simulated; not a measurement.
{"formula": "Sc4CTe2S", "space_group": "P2/m", "property": "plasma frequency and Fermi velocity", "method": {"name": "r²SCAN", "program": "The DFT code and BoltzTraP2 26.3.1", "known_error": "In our tests on 28 metals, its plasma frequencies missed the measured ones by 13% in the median and were mostly too high, most of all in the magnets Fe and FeSn, at 1.7 and 2.6 times the measured."}, "notes": ["BoltzTraP2 interpolated the bands from 360 irreducible k-points. The sums over the Fermi surface are at 300 K, without spin–orbit coupling. The plasma frequency is Drude's, unscreened. All electrons are taken to have one mean free path λ, which isn't calculated. Correlations that make electrons heavier are left out."], "structure": {"cell": {"a": 6.545, "b": 3.722, "c": 6.889, "beta": 108.26}, "sites": [["Sc", "2m", 0.2358, 0, 0.8095], ["Sc", "2n", 0.203, 0.5, 0.188], ["C", "1a", 0, 0, 0], ["Te", "1f", 0, 0.5, 0.5], ["Te", "1g", 0.5, 0, 0.5], ["S", "1e", 0.5, 0.5, 0]], "relaxed_in": "r²SCAN", "starting_structure": "a calculated one from the Alexandria database"}, "values": {"plasma_frequency_eV": 2.45, "rms_fermi_velocity_1e5_m_per_s": 3.39, "resistivity_times_mean_free_path_1e-16_ohm_m2": 29.4, "lowest_plasma_frequency_eV": 1.45, "highest_plasma_frequency_eV": 2.86, "resistivity_times_mean_free_path_along_best_axis_1e-16_ohm_m2": 22.2, "resistivity_times_mean_free_path_along_worst_axis_1e-16_ohm_m2": 73.5}, "ground_state": {"method": "r²SCAN", "program": "dft", "energy_above_hull_meV_per_atom": 58, "magnetic_order": "none"}, "notes_on_the_results": {"notes": ["The plasma frequency is 2.86 eV at 4° from a, 2.79 along b and 1.45 at 4° from the normal to the ab plane, with a root mean square of 2.45. On their own k-mesh, these sums have 0.40 states per eV and atom at the Fermi level.", "The resistivity times λ is 22.2 × 10⁻¹⁶ Ω m² at 6° from a, 23.2 along b and 73.5 at 6° from the normal to the ab plane, with a harmonic mean of 29.4."]}, "run_times": {"this_property": ["r²SCAN single point with band energies, 3 runs (8 atoms, 294 k-points): from 8 s (bands at 144 k-points) to 14 s (bands at 360 k-points) on 16 vCPUs (AMD EPYC), summing to 35 s.", "BoltzTraP2, band interpolation and Boltzmann transport, 2 runs (8 atoms, 3 bands): 3 s (144 irreducible k-points) and 3 s (360 irreducible k-points) on 4 vCPUs (AMD EPYC).", "Together these used 9.7 vCPU-minutes."]}}